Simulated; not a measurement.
{"formula": "Sr2CaPN", "space_group": "P4/mmm", "property": "Seebeck coefficient against doping and temperature", "of": {"carriers": "holes"}, "method": {"name": "Boltzmann equation at a constant relaxation time, on HSE06's bands with spin–orbit coupling", "program": "The DFT code and BoltzTraP2 26.3.1", "known_error": "In our tests on 16 doped crystals with gaps under 1 eV in r²SCAN, it missed 66 measured coefficients by 20 μV/K in the median, and nine in ten by under 70. Our tests had bands that were fitted to HSE06's levels at fewer k-points."}, "notes": ["Each mass is that of one parabolic band with as many holes and the same conductivity or Seebeck coefficient.", "The values without an axis are for grains of all orientations side by side.", "While one sign of carrier conducts, the coefficient depends on how the relaxation time changes with energy, and not on its length. The second set of values has scattering in proportion to the density of states, which in doped crystals missed measurements by more, nearly always falling short, and sometimes had the wrong sign.", "Doping only moves the Fermi level in the static crystal's bands, which is crude at 10²¹ per cm³. Phonon drag and polarons are left out, and whether the crystal can be so doped or so heated isn't calculated."], "values": {"net_doping_per_cm3": [1e+18, 1e+19, 1e+20, 1e+21], "seebeck_coefficient_microvolt_per_K": {"300 K": [436, 246, 98, 33], "600 K": [548, 352, 177, 66], "900 K": [612, 421, 235, 97]}, "seebeck_coefficient_with_scattering_by_density_of_states_microvolt_per_K": {"300 K": [353, 174, 47, 8], "600 K": [464, 271, 104, 18], "900 K": [505, 333, 152, 31]}, "seebeck_coefficient_by_axis_microvolt_per_K": {"a": {"300 K": [435, 245, 95, 34], "600 K": [544, 349, 173, 67], "900 K": [608, 418, 232, 99]}, "c": {"300 K": [438, 249, 108, 32], "600 K": [558, 363, 187, 64], "900 K": [622, 430, 242, 94]}}, "conductivity_over_relaxation_time_1e18_per_ohm_m_s": {"300 K": [0.061, 0.6, 5.4, 40], "600 K": [0.054, 0.54, 5.1, 39], "900 K": [0.049, 0.48, 4.6, 37]}, "conductivity_over_relaxation_time_by_axis_1e18_per_ohm_m_s": {"a": {"300 K": [0.069, 0.68, 6.1, 42], "600 K": [0.06, 0.6, 5.5, 41], "900 K": [0.054, 0.53, 5.0, 39]}, "c": {"300 K": [0.045, 0.44, 4.2, 35], "600 K": [0.042, 0.42, 4.1, 34], "900 K": [0.04, 0.39, 3.9, 32]}}, "undoped_seebeck_coefficient_microvolt_per_K": {"600 K": -252, "900 K": -154}, "undoped_seebeck_coefficient_with_scattering_by_density_of_states_microvolt_per_K": {"600 K": -735, "900 K": -504}, "undoped_seebeck_coefficient_by_axis_microvolt_per_K": {"a": {"600 K": -304, "900 K": -189}, "c": {"600 K": -48, "900 K": -29}}, "undoped_conductivity_over_relaxation_time_1e18_per_ohm_m_s": {"600 K": 0.00011, "900 K": 0.0062}, "undoped_conductivity_over_relaxation_time_by_axis_1e18_per_ohm_m_s": {"a": {"600 K": 0.00013, "900 K": 0.0072}, "c": {"600 K": 6.5e-05, "900 K": 0.0041}}, "undoped_carriers_of_each_sign_per_cm3": {"600 K": 700000000000000.0, "900 K": 4.6e+16}, "fermi_level_below_the_valence_band_top_eV": {"300 K": [-0.06, 0.01, 0.11, 0.37], "600 K": [-0.18, -0.06, 0.08, 0.36], "900 K": [-0.34, -0.16, 0.04, 0.34]}, "conductivity_mass_in_electron_masses": {"300 K": [0.46, 0.47, 0.52, 0.71], "600 K": [0.52, 0.52, 0.56, 0.73], "900 K": [0.58, 0.58, 0.61, 0.77]}, "seebeck_mass_in_electron_masses": {"300 K": [0.64, 0.66, 0.76, 1.1], "600 K": [0.76, 0.77, 0.85, 1.1], "900 K": [0.88, 0.88, 0.93, 1.2]}, "highest_power_factor_over_relaxation_time_1e10_W_per_m_K2_s": {"300 K": 5.4, "600 K": 18, "900 K": 35}, "doping_at_that_power_factor_per_cm3": {"300 K": 3e+20, "600 K": 4e+20, "900 K": 7e+20}, "seebeck_coefficient_at_that_power_factor_microvolt_per_K": {"300 K": 65, "600 K": 104, "900 K": 117}, "with_a_coefficient_of_at_least_100_microvolt_per_K": {"highest_power_factor_over_relaxation_time_1e10_W_per_m_K2_s": {"300 K": 5.2}, "doping_at_that_power_factor_per_cm3": {"300 K": 9e+19}, "seebeck_coefficient_at_that_power_factor_microvolt_per_K": {"300 K": 102}}, "gap_of_these_bands_eV": 1.06}, "structure": {"cell": {"a": 5.053, "c": 4.723}, "sites": [["Sr", "2e", 0, 0.5, 0.5], ["Ca", "1a", 0, 0, 0], ["P", "1c", 0.5, 0.5, 0], ["N", "1b", 0, 0, 0.5]], "relaxed_in": "r²SCAN", "starting_structure": "a calculated one from the Alexandria database"}, "ground_state": {"method": "r²SCAN", "program": "dft", "energy_above_hull_meV_per_atom": 64, "magnetic_order": "none"}, "notes_on_the_results": {"notes": ["HSE06's levels were calculated at every k-point. A rough fit to them, from r²SCAN's bands, served only to choose the first of those k-points.", "The bands have a gap of 1.06 eV, against a gap of 0.66 eV in r²SCAN with spin–orbit coupling.", "Within 0.3 eV of their top, the valence bands have maxima at Γ (one valley), at Γ (one valley, 0.02 eV lower) and at Γ (one valley, 0.14 eV lower).", "The sums count the calculated bands' states within 1.2 eV of the band edges, with BoltzTraP2's limit on the Fermi function's argument (fd._FD_XMAX) set to 60. For the second set, our script finds the mean squared velocity at each energy in bins of 0.005 meV, on up to eight randomly shifted k-meshes.", "BoltzTraP2 interpolated the bands from 86 k-points that symmetry leaves distinct, and misses further points near the edges by about 1 meV. As a check, the sums were repeated with those further points in the interpolation, with other random shifts. That changes the given tables of Seebeck coefficients and conductivities by 1% or less, with a coefficient's size taken as at least 86 μV/K and at most 500.", "At 900 K and light doping, the undoped crystal's own electrons and holes shrink the second set's values. Those values then hang on the gap.", "The undoped values hang on the gap, and the coefficient above all on the assumption that electrons and holes have the same relaxation time. At 600 and 900 K they hold only for a perfect crystal, since a real one's defects can outnumber so few carriers. At 300 K so few carriers cross the gap that they aren't given.", "The highest power factor is sought among the dopings of 10¹⁷ to 10²¹ per cm³ that give the coefficient the carriers' own sign, and leave the Fermi level within 0.5 eV of the gap. At 300 K its coefficient is under 100 μV/K in size, so the carriers' own conduction of heat would leave a poor thermoelectric.", "The remaining notes are on the crystal's structure and ground state.", "At its size, the gap in r²SCAN is typically 20 to 40% too narrow, by our tests, and can be under half the real one."]}, "run_times": {"this_property": ["r²SCAN+SOC single point with band energies (5 atoms, 150 k-points, bands at 45 k-points): 9 s on 16 vCPUs (Intel Xeon).", "r²SCAN+SOC single point with band energies, 5 runs (5 atoms, 150 k-points): from 12 s (bands at 4 k-points) to 46 s (bands at 40 k-points) on 4 vCPUs (Intel Xeon), summing to 2.2 min.", "Gaussian-process model of a hybrid's correction to the bands, 4 runs: 1 to 2 s each on 4 vCPUs (Intel Xeon), summing to 7 s.", "HSE06+SOC single point with band energies, 3 runs (5 atoms, 54 k-points, light settings): from 15 s (bands at 18 k-points) to 60 s (bands at 28 k-points) on 16 vCPUs, summing to 96 s.", "HSE06+SOC single point with band energies (5 atoms, 54 k-points, bands at 111 k-points, light settings): 3.7 min on 16 vCPUs (Intel Xeon).", "BoltzTraP2, band interpolation and Boltzmann transport, 2 runs (5 atoms, 9 bands): 23 s (106 irreducible k-points) and 25 s (86 irreducible k-points) on 4 vCPUs (AMD EPYC).", "BoltzTraP2, band interpolation and search for valleys (5 atoms, 9 bands, 86 irreducible k-points): 12 s on 4 vCPUs (AMD EPYC).", "Together these used 1.7 vCPU-hours."]}}